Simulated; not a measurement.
{"formula": "Bi2CuPdO6", "space_group": "P2_1/c", "property": "refractive index and optical absorption", "method": {"name": "r²SCAN by independent particles, moved to HSE06's gap, without excitons, local fields, phonons or spin–orbit coupling", "program": "dft", "known_error": "We have no test on magnets, and in our tests on 54 other crystals with direct gaps over 1.2 eV, it missed the refractive index measured below the gap by 3% on average."}, "notes": ["The onsets share the error of HSE06's gap. In our tests on nine magnetic oxides of copper, HSE06's gap was always wider than the measured one, by 1.4 eV on average.", "The remaining notes are on the crystal's structure and ground state.", "r²SCAN binds monovalent Cu in oxides too weakly against divalent Cu and the metal, by about 0.1 eV for each Cu atom in our test against measurement. So it makes Cu₂O unstable against CuO and Cu, though the real one is stable.", "r²SCAN can choose the wrong magnetic order, or give one to a crystal that really has none."], "caution": "Some of these results are doubtful; see the notes after them.", "structure": {"cell": {"a": 5.393, "b": 5.467, "c": 10.169, "beta": 122.34}, "sites": [["Bi", "4e", 0.213, 0.0578, 0.7185], ["Cu", "2a", 0, 0, 0], ["Pd", "2d", 0.5, 0, 0.5], ["O", "4e", 0.1668, 0.1917, 0.4879], ["O", "4e", 0.2135, 0.7131, 0.4338], ["O", "4e", 0.3641, 0.0459, 0.2752]], "relaxed_in": "r²SCAN", "starting_structure": "a calculated one from the Alexandria database"}, "values": {"refractive_index_at_long_wavelengths": 3.01, "electronic_permittivity": 9.08, "refractive_index_at_589_nm": 3.93, "refractive_index_at_589_nm_by_polarisation": {"at 48° from c": 3.14, "along b": 4.11, "at 15° from a": 4.44}, "birefringence_at_long_wavelengths": 0.42, "birefringence_at_589_nm": 1.293, "abbe_number": null, "onset_of_direct_absorption_at_1_per_μm_eV": 1.91, "onset_above_band_gap_eV": 0.12, "onset_of_direct_absorption_at_10_per_μm_eV": 2.01, "direct_absorption_at_589_nm_per_μm": 17, "efficiency_of_an_ideal_solar_cell_0.5_μm_thick_by_direct_absorption_percent": 22.7}, "ground_state": {"method": "r²SCAN", "program": "dft", "energy_above_hull_meV_per_atom": 60, "magnetic_order": "antiferromagnetic"}, "notes_on_the_results": {"notes": ["Every transition is moved up by 1.30 eV, which makes the least direct gap 1.91 eV, as in HSE06. The band gap in HSE06 is 1.79 eV, and without phonons nothing is absorbed between the two.", "The transition across r²SCAN's least direct gap is weak: its Kane energy 2|p|²/m is 0.19 eV, as a mean over polarisations. No transition at that point up to 3.0 eV higher has a mean Kane energy of 1 eV. But absorption is strong just above that gap, so the transition across the least direct gap doesn't describe the edge.", "The polarisations' onsets lie close together: their spread, from where one reaches 1 per μm to where all do, is 0.03 eV.", "Up to 9 eV, the mean ε₂, smoothed by 0.1 eV, has peaks of 7.1 at 2.2 eV, 10 at 3.6 eV, 6.6 at 5.7 eV and 6.7 at 7.1 eV.", "Light of 589 nm lies above the direct gap, so the index there is the real part of a complex one, which we haven't tested and which can change fast with the wavelength. The mean index doesn't rise from 656 nm to 486, where it is 3.81 and 3.16, so it has no Abbe number.", "Sunlight (AM1.5G) offers 19.8 mA/cm² above the band gap of 1.79 eV, of which a film 500 nm thick on a mirror, with no reflection at its front, absorbs 16.6 by direct transitions. With only the radiative loss of a perfect absorber with that gap, a film's efficiency would be 22.7%. That is as uncertain as the absorption near the edge.", "The shift exceeds the gap that it corrects, so the strength of the absorption near the edge is uncertain. Where that absorption is strong, the index is uncertain too, even at long wavelengths. In a magnet one shift for all transitions is crude, and those within an ion's own shell, which colour many such crystals, are missing. If p, d or f levels of Bi form a band edge, spin–orbit coupling mixes them, which can brighten a weak or forbidden transition, though not one that parity forbids.", "The remaining notes are on the crystal's structure and ground state.", "The ground state's band edges weren't searched for again with spin–orbit coupling, so its gap with that may be too wide.", "Without a U, the gap in r²SCAN of a compound with moments on an open d shell can be several times too narrow."]}, "run_times": {"this_property": ["HSE06 single point with band energies (40 atoms, 16 k-points, bands at 6 k-points, spin-polarised): 4.2 min on 32 vCPUs (Intel Xeon).", "r²SCAN single point with independent-particle optics (40 atoms, 100 k-points, 50-point k-mesh for the optics, 338 bands, k·p interpolation between the k-points, spin-polarised): 5.9 min on 16 vCPUs (Intel Xeon).", "r²SCAN single point with independent-particle optics (40 atoms, 100 k-points, 1 k-point for the optics, 70 empty bands, spin-polarised): 3.5 min on 16 vCPUs (Intel Xeon).", "Together these used 4.7 vCPU-hours."]}}